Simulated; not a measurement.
{"formula": "VW3Mo8", "space_group": "Immm", "property": "relaxed structure and formation energy", "method": {"name": "r²SCAN", "program": "dft", "known_error": "On alloys and other crystals with few anions or none in our tests, it missed measured formation enthalpies by 0.05 eV per atom and volumes by 1.5% on average. Its competing phases and elements may have used any of our builds. Put on one zero, their energies agreed within 0.13 meV per atom in nine of ten, but about one magnetic run in fifty ended in another state."}, "notes": ["A learned potential took the relaxation's first steps, and DFT finished it. No distortion of lower symmetry was looked for, except any that an order of spins or orbitals brings, so the crystal may be unstable against one.", "The values with spin–orbit coupling rest on a further run, with no atom moved. All the others leave it out.", "The hull is built from a list of measured and predicted phases of these elements, in the same method. Most of those were relaxed by a learned potential and then loosely by DFT, which in a few left the potential's cell as it was.", "In our tests the cohesive energies of 22 transition metals missed by 0.4 eV per atom on average, and a compound carries its elements' errors in proportion.", "The states at the Fermi level are averaged over about 0.1 eV.", "A label such as W1 counts that element's sites, in the structure's order.", "The formation energy is relative to bcc V, bcc W and bcc Mo.", "Our list of phases has no other structure of this formula, so none was compared."], "values": {"formation_energy_eV_per_atom": -0.043, "energy_above_hull_meV_per_atom": 2, "cohesive_energy_eV_per_atom": 6.18, "band_gap_eV": 0.0, "states_at_fermi_level_per_eV_per_atom": 0.49, "unenhanced_sommerfeld_coefficient_mJ_per_K2_per_mol_of_atoms": 1.15, "density_g_per_cm3": 12.22, "volume_Å3_per_atom": 15.51, "magnetic_order": "none", "formation_energy_with_spin_orbit_eV_per_atom": -0.036, "band_gap_with_spin_orbit_eV": 0.0, "states_at_fermi_level_with_spin_orbit_per_eV_per_atom": 0.48, "dimensions_of_bonding": 3, "is_polar": false, "nearest_neighbours_Å": {"Mo–Mo": 2.71, "V–Mo": 2.71, "W–Mo": 2.71}, "neighbours": {"V": "10 Mo (8 at 2.71 and 2 at 3.13 Å) and 4 W at 3.13 Å", "W1": "10 Mo (8 at 2.73 and 2 at 3.16 Å) and 4 W at 3.15 Å", "W2": "10 Mo (8 at 2.71 to 2.74 and 2 at 3.15 Å), 2 V at 3.13 Å and 2 W at 3.15 Å", "Mo1": "9 Mo (4 at 2.71 to 2.72 and 5 at 3.15 to 3.17 Å), 4 W (2 at 2.73 and 2 at 2.74 Å) and 1 V at 3.13 Å", "Mo2": "3 W (2 at 2.71 and 1 at 3.16 Å), 2 V at 2.71 Å and 9 Mo (4 at 2.72 to 2.74 and 5 at 3.12 to 3.13 Å)", "Mo3": "9 Mo (4 at 2.71 to 2.74 and 5 at 3.13 to 3.15 Å), 1 V at 2.71 Å and 4 W (2 at 2.72, 1 at 2.73 and 1 at 3.15 Å)"}, "lowest_mixture_of_other_formulas": [{"formula": "VW5Mo6", "space_group": "Immm", "share_of_atoms": 0.6, "formation_energy_eV_per_atom": -0.048, "structure_is_from": "Alexandria"}, {"formula": "VMo11", "space_group": "Immm", "share_of_atoms": 0.4, "formation_energy_eV_per_atom": -0.041, "structure_is_by_analogy": true}], "energy_above_that_mixture_meV_per_atom": 2}, "structure": {"cell": {"a": 4.437, "b": 8.89, "c": 9.436}, "sites": [["V", "2a", 0, 0, 0], ["W", "2d", 0.5, 0, 0.5], ["W", "4h", 0, 0.2516, 0.5], ["Mo", "4i", 0, 0, 0.3319], ["Mo", "4j", 0.5, 0, 0.1655], ["Mo", "8l", 0, 0.2489, 0.1664]], "relaxed_in": "r²SCAN", "before_relaxation": {"source": "a guess, made by putting other elements into another crystal's structure, and relaxing or resizing it with learned potentials", "space_group": "Immm", "cell": {"a": 4.448, "b": 8.893, "c": 9.439}, "sites": [["V", "2a", 0, 0, 0], ["W", "2d", 0.5, 0, 0.5], ["W", "4h", 0, 0.2516, 0.5], ["Mo", "4i", 0, 0, 0.3322], ["Mo", "4j", 0.5, 0, 0.1656], ["Mo", "8l", 0, 0.2486, 0.1662]]}}, "notes_on_the_results": {"notes": ["The relaxed crystal is itself among the listed phases, one built by analogy with a form of Ta₃VMo₈.", "No lower state came from starting with parallel or opposed spins."]}, "run_times": {"relaxation_and_ground_state": ["The learned potential PET-OMat, first guess at the structure, which DFT may not use (12 atoms): 7 s on 4 vCPUs (AMD EPYC).", "r²SCAN single point, 6 runs (12 atoms): from 12 s (160 k-points, light settings) to 25 s (160 k-points, spin-polarised, light settings) on 4 vCPUs (AMD EPYC), summing to 1.9 min.", "r²SCAN single point, 4 runs: from 20 s (24 atoms, 96 k-points, spin-polarised, light settings) to 21 s (24 atoms, 80 k-points, spin-polarised, light settings) on 16 vCPUs, summing to 83 s.", "r²SCAN relaxation, 2 runs (12 atoms, 5 steps): 12 s (288 k-points) and 22 s (540 k-points) on 16 vCPUs (AMD EPYC).", "r²SCAN single point with band energies (12 atoms, 288 k-points, bands at 192 k-points): 15 s on 16 vCPUs (AMD EPYC).", "r²SCAN single point with density of states (12 atoms, 135 k-points, 1,080-point k-mesh for the density of states): 18 s on 16 vCPUs (AMD EPYC).", "r²SCAN+SOC single point with density of states (12 atoms, 135 k-points, 1,080-point k-mesh for the density of states): 41 s on 16 vCPUs (AMD EPYC).", "Together these used 59 vCPU-minutes."]}}